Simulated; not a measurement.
{"formula": "CeFe(PO4)2", "space_group": "P-3", "property": "refractive index and optical absorption", "method": {"name": "r²SCAN+U by independent particles, moved to HSE06's gap, without excitons, local fields, phonons or spin–orbit coupling", "program": "dft", "known_error": "We have no test on magnets, and in our tests on 54 other crystals with direct gaps over 1.2 eV, it missed the refractive index measured below the gap by 3% on average."}, "notes": ["Spin–orbit coupling, which is left out, splits a partly filled f shell, and may change the gap and this spectrum markedly.", "The onsets share the error of HSE06's gap. In our tests on 44 magnetic insulators of 3d metals, HSE06 missed the measured gap, mostly an edge of absorption, by 0.7 eV on average, and was usually too wide.", "The remaining notes are on the crystal's structure and ground state.", "An order of f orbitals can distort a crystal far more here than it really does.", "In our tests on oxides, the gap in r²SCAN with a U missed measured ones by 0.5 eV on average, and was about as often too wide as too narrow.", "r²SCAN+U can choose the wrong magnetic order, or give one to a crystal that really has none."], "caution": "Some of these results are doubtful; see the notes after them.", "values": {"refractive_index_at_long_wavelengths": 1.8, "electronic_permittivity": 3.24, "refractive_index_at_589_nm": 1.83, "refractive_index_at_589_nm_by_polarisation": {"across c": 1.82, "along c": 1.87}, "birefringence_at_long_wavelengths": 0.041, "birefringence_at_589_nm": 0.05, "abbe_number": 28, "onset_of_direct_absorption_at_1_per_μm_eV": 2.84, "onset_above_band_gap_eV": 0.05, "onset_of_direct_absorption_at_10_per_μm_eV": 4.84, "direct_absorption_at_589_nm_per_μm": 0, "efficiency_of_an_ideal_solar_cell_0.5_μm_thick_by_direct_absorption_percent": 1.9}, "structure": {"cell": {"a": 4.97, "c": 6.841}, "sites": [["Ce", "1a", 0, 0, 0], ["Fe", "1b", 0, 0, 0.5], ["P", "2d", "1/3", "2/3", 0.2417], ["O", "2d", "1/3", "2/3", 0.0181], ["O", "6g", 0.0928, 0.3388, 0.3103]], "relaxed_in": "r²SCAN+U (U = 1 eV on Ce and 2.5 eV on Fe)", "starting_structure": "a calculated one from the Alexandria database"}, "ground_state": {"method": "r²SCAN+U", "program": "dft", "energy_above_hull_meV_per_atom": 42, "magnetic_order": "antiferromagnetic"}, "notes_on_the_results": {"notes": ["Every transition is moved up by 1.63 eV, which makes the least direct gap 2.78 eV, as in HSE06. That is also its band gap.", "The transition across r²SCAN+U's least direct gap is forbidden or nearly so: its Kane energy 2|p|²/m is under 0.01 eV. No transition at that point up to 3.0 eV higher has a mean Kane energy of 1 eV.", "Some polarisation reaches 1 per μm at 2.78 eV, but from 2.98 to 4.50 eV none does, and only at 4.58 eV do they all. By axis, it is first reached at 4.54 eV across c and 2.78 eV along c. In between, the strongest absorption falls back to 0.00 per μm, at 3.14 eV.", "Up to 10 eV, the mean ε₂, smoothed by 0.1 eV, has peaks of 1.8 at 5.2 eV, 2.1 at 6.2 eV, 1.5 at 7.4 eV and 2.1 at 8.7 eV.", "Sunlight (AM1.5G) offers 3.2 mA/cm² above the band gap of 2.78 eV, of which a film 500 nm thick on a mirror, with no reflection at its front, absorbs 0.8. With only the radiative loss of a perfect absorber with that gap, a film's efficiency would be 1.9%. That is as uncertain as the absorption near the edge.", "The shift exceeds the gap that it corrects, so the strength of the absorption near the edge is uncertain. Where that absorption is strong, the index is uncertain too, even at long wavelengths. In a magnet one shift for all transitions is crude, and those within an ion's own shell, which colour many such crystals, are missing. r²SCAN+U misplaces the f levels of Ce, so the transitions from or to them are unreliable.", "The order of its spins splits polarisations that the given structure makes alike, so the spread of the onsets is unsure, and the birefringence may owe something to that order.", "A weaker band lies below the main absorption, and the onset at 1 per μm may be either's.", "The remaining notes are on the crystal's structure and ground state.", "The crystal's relaxation began in space group P-3m1 with 12 atoms in the primitive cell, and didn't keep that symmetry."]}, "run_times": {"this_property": ["HSE06 single point with band energies, with its SCF unconverged (24 atoms, 30 k-points, bands at 7 k-points, spin-polarised): 66 s on 16 vCPUs (AMD EPYC).", "HSE06 single point with band energies (24 atoms, 30 k-points, bands at 7 k-points, spin-polarised): 9.8 min on 16 vCPUs (AMD EPYC).", "r²SCAN+U single point with independent-particle optics, 2 runs (24 atoms, 144 k-points, spin-polarised): 43 s (1 k-point for the optics, 65 empty bands) and 27 min (100 empty bands, k·p interpolation between the k-points) on 16 vCPUs.", "Together these used 10 vCPU-hours."]}}